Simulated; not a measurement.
{"step": "BBB* → B2* + B*", "face": "PtSi(011)", "about": "Part of a survey of atoms and small clusters of C, B, Si and P, some with N or O, which a precursor or co-reactant might leave in the thermal atomic layer deposition of PtSi on itself. The slab was cut from the crystal at rev-vdW-DF2's lattice (a = 5.657, b = 3.626, c = 5.967 Å), and is 8.2 Å thick, with its lowest 50% of atoms held and Si outermost. In rev-vdW-DF2 it had the lowest surface energy of 37 endings of 9 low-index faces that aren't polar, each in its smallest cell, at chemical potentials midway between those of the film's equilibria with its two neighbouring solids. In rev-vdW-DF2's tests of this slab with Cl, CO and an adatom, a finer k-mesh than the energies' moved an energy of adsorption by up to 0.02 eV (1.4%), and more held layers by 0.11 eV (9.7%), where the percentages are of those energies' mean size.", "method": "Plane-wave PAW DFT in our DFT code. rev-vdW-DF2 made the structures and vibrations, from starts that learned potentials proposed, and r²SCAN+rVV10, optB88-vdW and RPBE are single points on those structures. optB88-vdW is close kin to rev-vdW-DF2, so their agreement shows little, and RPBE has no dispersion, so it binds large fragments too weakly. A star marks what is adsorbed. Each fragment is alone in its cell on a clean face, where a film that grows is crowded and rough. Energies are electronic, with no zero-point energy unless they say so. The slab is Pt48Si48, with its lowest 48 atoms held, in a cell of 1.58 nm² by 22.5 Å, with a dipole correction. Its k-mesh is 2×2 shifted for structures and 2×2 shifted for energies, which are extrapolated from a Gaussian smearing of 0.2 eV. Each energy had a search for lower electronic states. rev-vdW-DF2's also tested for a magnet, and the other methods have spin only where it found one. Wavenumbers are with the slab held still, so by the reduced mass the stretch of a bond to one of its atoms is too low, by up to about half where that atom is much the lighter. Reactants and products are each at their lowest found, and apart, from runs that aren't among those timed here. Atoms count as bonded within 1.22 times the sum of their covalent radii plus 0.1 Å, and hollows of different stacking aren't told apart.", "search": "The learned potential PET-MAD began 18 scans and 40 guesses with the bonds half made, and refined the lowest, which it also tried at 24 other places. Another learned potential climbed from 32 copies of the lowest tops. DFT tried 4 of the lowest paths, and a lower one may exist. Moves between sites and conformers are taken to be faster than the step. One calculator jumped between all these structures, which is the likely cause of any warning on its trajectory's energy.", "known_errors": ["Against 15 barriers of small molecules on Ru, Rh, Ir and NiAl, derived from measurements (three are those of functionals that match molecular beams, one of them RPBE), the mean absolute error was 0.41 eV (46% of the mean size) in rev-vdW-DF2, 0.50 (55%) in r²SCAN+rVV10, 0.35 (39%) in optB88-vdW and 0.16 (18%) in RPBE. On average rev-vdW-DF2 put the 7 from the gas 0.56 eV (77%) too low, the 5 splittings on the surface 0.29 eV (31%) too low and the 3 recombinations 0.28 eV (22%) too high. In rev-vdW-DF2, 29 differences between them of over 0.2 eV (0.87 on average) were 58% off, and 86% had the right sign. So rev-vdW-DF2 missed our pass mark (0.2 eV and 25%, with differences under 50% off and 85% right in sign). RPBE met it. Trends between faces are barely tested. No measured case had a halogen, a precursor or a large ligand, or was on Mo or a silicide.", "No measured case had B, Si, P, a bare cluster or a C–C scission, and the error in an energy of formation grows with each atom.", "A random 162 steps were searched again on PET-MAD alone, about three times as hard and from another seed. In rev-vdW-DF2 its top was over 0.1 eV lower (about 14% of a typical barrier) in 24, and that much higher in 11. Only 10 of the lower ones were converged saddles that lead to the products, and those were at most 0.5 eV lower.", "As a test of the program alone, VASP made r²SCAN+rVV10 single points on the same structures for 1099 steps of smaller fragments without spin. Its barriers differed from our DFT code's by a mean 0.004 eV (0.6% of their mean size), and by at most 0.03."], "outcome": "The top is a saddle that was converged on DFT's forces, with a negative curvature along its mode. DFT relaxations from its two sides gave the structures before and after it. Those could stop at 0.05 eV/Å, so either may be a shelf and no true minimum.", "top_above_the_reactants_eV": {"rev-vdW-DF2": 1.15, "r²SCAN+rVV10": 1.12, "optB88-vdW": 1.2, "RPBE": 0.97, "range": "0.23 eV, 21% of their mean size (0.08 eV without RPBE)"}, "reaction_energy_eV": {"rev-vdW-DF2": 1.0, "r²SCAN+rVV10": 0.83, "optB88-vdW": 1.12, "RPBE": 0.83, "range": "0.29 eV, 31% of their mean size (0.29 eV without RPBE)", "signs": "agree"}, "rates": {"about": "By transition-state theory, at kT/h over the highest in free energy of the top and the two sides, with no tunnelling, diffusion or count of equivalent paths. Where two fragments meet, a constant is per site, and is to be multiplied by both coverages. The adsorbate's atoms vibrate harmonically on a rigid slab, with imaginary modes and those under 50 cm⁻¹ raised to that, which understates the entropy of what is loosely bound.", "°C": [200, 300, 400], "forward": {"rev-vdW-DF2_zero_point_change_to_the_top_eV": -0.06, "rev-vdW-DF2_prefactor_over_the_top_at_300_°C_per_s": "7.7e+12", "log10_rate_constant_per_s": {"rev-vdW-DF2": [1.2, 3.3, 4.7], "r²SCAN+rVV10": [1.6, 3.6, 5.0], "optB88-vdW": [0.7, 2.8, 4.4], "RPBE": [3.2, 4.9, 6.1], "range": [2.5, 2.1, 1.7], "range_without_RPBE": [0.9, 0.8, 0.6]}}, "backward": {"rev-vdW-DF2_zero_point_change_to_the_top_eV": -0.02, "rev-vdW-DF2_prefactor_over_the_top_at_300_°C_per_s": "5.8e+12", "log10_rate_constant_per_s": {"rev-vdW-DF2": [11.3, 11.6, 11.8], "r²SCAN+rVV10": [9.9, 10.4, 10.8], "optB88-vdW": [12.1, 12.2, 12.3], "RPBE": [11.6, 11.8, 12.0], "range": [2.2, 1.8, 1.5], "range_without_RPBE": [2.2, 1.8, 1.5]}}}, "in_rev-vdW-DF2": {"apart": {"BBB*": "B to 2 Pt and 2 Si; B to 2 Pt; B to 2 Pt and 1 Si", "B*": "B to 2 Pt and 2 Si", "B2*": "B to 2 Pt and 1 Si; B to 1 Pt and 2 Si"}, "along_the_path": {"before": {"eV_against_the_top_on_the_structures_mesh": -0.73, "parting_B2–B3_Å": 1.63, "bonded": "B to 2 Pt and 2 Si; B to 1 Pt; B to 1 Pt and 2 Si"}, "top": {"eV_against_the_top_on_the_structures_mesh": 0.0, "parting_B2–B3_Å": 2.15, "bonded": "B to 1 Pt and 2 Si; B to 2 Pt and 1 Si; B to 2 Pt and 2 Si"}, "after": {"eV_against_the_top_on_the_structures_mesh": -0.46, "parting_B2–B3_Å": 3.02, "bonded": "B to 2 Pt and 2 Si (×2); B to 2 Pt and 1 Si"}}, "at_the_top": {"bonds_to_the_slab_Å": {"B1–Si(s)": [1.97, 2.47], "B1–Pt(s)": [2.42], "B2–Si(s)": [2.03], "B2–Pt(s)": [2.28, 2.36], "B3–Si(s)": [1.97, 1.98], "B3–Pt(s)": [2.16, 2.49]}, "own_bonds_Å": {"B1–B2": 1.64, "B2–B3": 2.15}, "bader_charge_e": -1.68, "bader_charges_e": {"B1": -0.52, "B2": -0.32, "B3": -0.84}, "work_function_eV": {"clean": 5.07, "with_it": 5.02}, "d_band_centre_of_the_bonded_atoms_when_clean_eV": -3.34, "largest_move_of_a_slab_atom_Å": 0.84, "wavenumbers_cm-1": "116i 185 280 296 385 443 515 704 1030", "structure_Å": "B1 0.00 0.00 0.44; B2 -1.49 0.68 0.61; B3 -2.03 2.76 0.60; Si(s) -0.37 -0.24 -1.99; Pt(s) 1.53 1.06 -1.10; Si(s) 1.48 -1.28 0.17; Pt(s) -2.70 -0.46 -1.07; Pt(s) -1.15 2.00 -1.22; Si(s) -3.40 1.34 0.72; Pt(s) -3.20 4.09 -1.15; Si(s) -1.03 4.37 0.03"}}, "notes_on_the_results": {"doubts": ["The top moves an atom of the slab by 0.84 Å, so it doesn't simply lie on the face as that was cut.", "The minimum just after the top lies 0.30 eV below the products apart, so the way back from there is that much higher."]}, "run_times": ["a search for a fragment's poses with the learned potential PET-MAD (99 atoms): 561 s on 16 vCPUs (Intel Xeon).", "a search for a step's saddles with the learned potential PET-MAD (99 atoms): 1,189 s on 16 vCPUs (AMD EPYC).", "rev-vdW-DF2 search for a saddle and its ends in our DFT code, with the learned potential PET-MAD choosing the steps, 2 runs (99 atoms): 1,452 to 1,582 s each on 16 vCPUs (Intel Xeon).", "rev-vdW-DF2 relaxation of a slab in our DFT code (96 atoms): 43 s on 16 vCPUs (AMD EPYC).", "rev-vdW-DF2 single point on a slab in our DFT code, with a search for lower electronic states, 3 runs (96 to 99 atoms): 43 to 973 s each on 16 vCPUs (AMD EPYC, Intel Xeon).", "r²SCAN+rVV10 single point on a slab in our DFT code, with a search for lower electronic states, 2 runs (96 to 99 atoms): 118 to 204 s each on 16 vCPUs (AMD EPYC).", "optB88-vdW single point on a slab in our DFT code, with a search for lower electronic states, 2 runs (96 to 99 atoms): 54 to 59 s each on 16 vCPUs (AMD EPYC, Intel Xeon).", "RPBE single point on a slab in our DFT code, with a search for lower electronic states, 2 runs (96 to 99 atoms): 36 s each on 16 vCPUs (AMD EPYC).", "searches for saddles and their ends with a learned potential, and not DFT (99 atoms): 11 s on one shared H100.", "rev-vdW-DF2 force constants of an adsorbate by finite differences in our DFT code (99 atoms): 1,017 s on 16 vCPUs (Intel Xeon)."]}